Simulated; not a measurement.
{"formula": "BaNb4O5F", "space_group": "P4/mmm", "property": "Bader charges", "method": {"name": "r²SCAN, with Bader's analysis of the density", "program": "our DFT code", "known_error": "In our tests on over 100 crystals, our DFT code's and VASP's mean charges of an element differed by 0.01 e in the median, and by about 0.3 e at most, in perchlorates, where our DFT code's match a calculation with all the electrons."}, "notes": ["Sites are numbered by element in the order of the structure's list, and are given only where an element's atoms differ by 0.05 e or more.", "A Bader charge is not an oxidation state: in a salt it's usually smaller, and in an alloy it also counts how the atoms share the space.", "Our own script averages the atoms' charges, and gives any maximum of the density on a bond between two like atoms of a non-metal or metalloid to those atoms.", "Electrons between the atoms, as in an electride, count as an atom's unless the density has a maximum there."], "values": {"mean_charges_e": {"Ba": 1.64, "Nb": 1.45, "O": -1.32, "F": -0.83}, "charges_of_unlike_sites_e": {"Nb1": 1.31, "Nb2": 1.59}, "mean_basin_volumes_Å3": {"Ba": 22.7, "Nb": 12.7, "O": 12.2, "F": 11.9}}, "structure": {"cell": {"a": 4.224, "c": 8.216}, "sites": [["Ba", "1a", 0, 0, 0], ["Nb", "2e", 0, 0.5, 0.5], ["Nb", "2h", 0.5, 0.5, 0.2695], ["O", "1b", 0, 0, 0.5], ["O", "4i", 0, 0.5, 0.2414], ["F", "1c", 0.5, 0.5, 0]], "relaxed_in": "r²SCAN", "starting_structure": "a calculated one, made by putting other elements into a structure from the Materials Project or the Crystallography Open Database and relaxing it with the learned potential PET-OMat"}, "ground_state": {"method": "r²SCAN", "program": "our DFT code", "energy_above_hull_meV_per_atom": 45, "magnetic_order": "none"}, "run_times": {"this_property": ["Our DFT code, r²SCAN single point with Bader charges (11 atoms, 576 k-points): 20 s on 4 vCPUs (AMD EPYC)."]}}